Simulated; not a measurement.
{"formula": "Tl2PbIn2Cl6", "space_group": "C2/m", "property": "orbital make-up of the electronic states", "method": {"name": "r²SCAN+rVV10, with Löwdin's projections of the states", "program": "our DFT code", "known_error": "In our tests on 61 crystals, our DFT code and VASP agreed within 0.05 eV on a centre and 1 point on a share nine times in ten, but another choice of orbitals often changes a share by 10 to 60% of itself, and typically moves a centre by 0.1 eV, or by 0.3 for an early metal's d and 0.7 for a metal's p."}, "notes": ["Our DFT code projects the states on free atoms' orbitals, made orthogonal by Löwdin's method, and our own script averages over energy, so counts and shares are approximate.", "A shell's centre is the mean energy of the middle 80% of its filled states, over all its element's atoms, and its marks are the means around their 10% and 90% points. Its count includes its share of the bonds, so a formally empty shell has one too.", "Energies are from the valence-band top, and states are counted down to −17 eV. A shell may have gaps between its marks, so its centre is a mean and needn't be a level. Weight in a distant band can pull a mark far out, and the centre too.", "The shares of the highest filled and the lowest empty state are means over any states that are degenerate with them. Those within 0.3 eV can differ, since a flatter band nearby can outweigh that state.", "The rest of the states lies in shells that aren't named, such as most elements' outer s, or in no orbital, as between the atoms.", "These states are calculated without spin–orbit coupling, which would split In 5p, Pb 6p and Tl 6p.", "The remaining notes are on the crystal's structure and ground state.", "Without spin–orbit coupling, the gap in r²SCAN+rVV10 of a halide of Tl or Pb is typically about 10% too narrow.", "With spin–orbit coupling a gap in r²SCAN+rVV10 is usually too narrow, so it needn't be nearer the real one than the gap without."], "values": {"filled_shells": {"Tl 6s": {"electrons_per_atom": 1.9, "centre_eV": -4.15, "lower_mark_eV": -5.5, "upper_mark_eV": -1.4}, "Tl 6p": {"electrons_per_atom": 0.7, "centre_eV": null, "lower_mark_eV": null, "upper_mark_eV": -1.8}, "Pb 6s": {"electrons_per_atom": 2.0, "centre_eV": -7.01, "lower_mark_eV": -8.4, "upper_mark_eV": -1.4}, "Pb 6p": {"electrons_per_atom": 1.2, "centre_eV": null, "lower_mark_eV": null, "upper_mark_eV": -3.0}, "In 5s": {"electrons_per_atom": 1.8, "centre_eV": -2.53, "lower_mark_eV": -5.1, "upper_mark_eV": -0.2}, "In 5p": {"electrons_per_atom": 0.9, "centre_eV": null, "lower_mark_eV": null, "upper_mark_eV": -1.8}, "Cl 3p": {"electrons_per_atom": 5.4, "centre_eV": -2.97, "lower_mark_eV": -4.6, "upper_mark_eV": -1.5}}, "shares_within_0.3_eV_of_the_valence_band_top_percent": {"In 5s": 58, "Cl 3p": 36, "Tl 6p": 2, "Tl 6s": 1, "In 5p": 1, "the rest": 1}, "shares_within_0.3_eV_of_the_conduction_band_bottom_percent": {"In 5p": 35, "Tl 6p": 28, "Pb 6p": 18, "Cl 3p": 4, "In 5s": 1, "the rest": 13}, "shares_of_the_highest_filled_state_percent": {"In 5s": 60, "Cl 3p": 38, "Tl 6s": 1, "the rest": 1}, "shares_of_the_lowest_empty_state_percent": {"In 5p": 50, "Tl 6p": 21, "Pb 6p": 13, "Cl 3p": 1, "the rest": 14}}, "structure": {"cell": {"a": 8.103, "b": 12.028, "c": 7.674, "beta": 103.71}, "sites": [["Tl", "4g", 0, 0.195, 0], ["Pb", "2c", 0, 0, 0.5], ["In", "4h", 0, 0.3593, 0.5], ["Cl", "4i", 0.1858, 0, 0.2193], ["Cl", "8j", 0.2093, 0.1735, 0.7001]], "relaxed_in": "r²SCAN+rVV10", "starting_structure": "a calculated one from the Alexandria database"}, "ground_state": {"method": "r²SCAN+rVV10", "program": "our DFT code", "energy_above_hull_meV_per_atom": 81, "magnetic_order": "none"}, "notes_on_the_results": {"notes": ["Part of Tl 6p lies far down, among the s bands, which pull its lower mark down to −15.3 eV, and can pull its centre too, which comes out at −5.39 eV, so neither is given as a value.", "Part of Pb 6p lies far down, among the s bands, which pull its lower mark down to −15.3 eV, and can pull its centre too, which comes out at −5.28 eV, so neither is given as a value.", "Part of In 5p lies far down, among the s bands, which pull its lower mark down to −15.3 eV, and can pull its centre too, which comes out at −4.97 eV, so neither is given as a value."]}, "run_times": {"this_property": ["Our DFT code, r²SCAN+rVV10 single point with density of states (11 atoms, 4×4×4 k-mesh, 648-point k-mesh for the density of states): 48 s on 16 vCPUs (Intel Xeon)."]}}